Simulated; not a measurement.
{"formula": "La4IrPd", "space_group": "C2/c", "property": "relaxed structure and formation energy", "method": {"name": "r²SCAN", "program": "our DFT code", "known_error": "On alloys and other crystals with few anions or none in our tests, it missed measured formation enthalpies by 0.05 eV per atom and volumes by 1.5% on average. Its competing phases and elements may have used any of our builds. Put on one zero, their energies agreed within 0.13 meV per atom in nine of ten, but about one magnetic run in fifty ended in another state."}, "notes": ["A learned potential took the relaxation's first steps, and DFT finished it. No distortion of lower symmetry was looked for, except any that an order of spins or orbitals brings, so the crystal may be unstable against one.", "The values with spin–orbit coupling rest on a further run, with no atom moved. All the others leave it out. In our tests on six compounds, our DFT code and VASP differed by 0.01 eV per atom on average in the coupling's effect on the formation energy.", "The hull is built from a list of measured and predicted phases of these elements, in the same method. Most of those were relaxed by a learned potential and then loosely by DFT, which in a few left the potential's cell as it was.", "In our tests the cohesive energies of 22 transition metals missed by 0.4 eV per atom on average, and a compound carries its elements' errors in proportion.", "The states at the Fermi level are averaged over about 0.1 eV.", "A label such as La1 counts that element's sites, in the structure's order.", "The formation energy is relative to double hcp La, fcc Ir and fcc Pd (ferromagnetic in r²SCAN, unlike the real metal; the moments lower that metal by about 10 meV per Pd atom).", "Our list of phases has no other structure of this formula, so none was compared."], "values": {"formation_energy_eV_per_atom": -0.583, "energy_above_hull_meV_per_atom": 58, "cohesive_energy_eV_per_atom": 5.07, "band_gap_eV": 0.0, "states_at_fermi_level_per_eV_per_atom": 1.05, "unenhanced_sommerfeld_coefficient_mJ_per_K2_per_mol_of_atoms": 2.46, "density_g_per_cm3": 7.38, "volume_Å3_per_atom": 32.05, "magnetic_order": "none", "formation_energy_with_spin_orbit_eV_per_atom": -0.573, "band_gap_with_spin_orbit_eV": 0.0, "states_at_fermi_level_with_spin_orbit_per_eV_per_atom": 1.03, "dimensions_of_bonding": 3, "is_polar": false, "nearest_neighbours_Å": {"La–Ir": 2.77, "La–Pd": 2.86}, "neighbours": {"La1": "1 Ir at 2.77 Å, 1 Pd at 2.86 Å (Ir–La–Pd 100°) and 6 La at 3.76 to 3.86 Å", "La2": "2 Ir at 2.90 and 3.00 Å, 2 Pd at 3.05 and 3.09 Å and 6 La at 3.74 to 3.93 Å", "Ir": "6 La (2 at 2.77, 2 at 2.90 and 2 at 3.00 Å) [octahedron, angles 79 to 103°]", "Pd": "6 La (2 at 2.86, 2 at 3.05 and 2 at 3.09 Å) [octahedron, angles 77 to 105°]"}, "lowest_mixture_of_other_formulas": [{"formula": "La5Ir2", "space_group": "C2/c", "share_of_atoms": 0.583, "formation_energy_eV_per_atom": -0.608, "structure_is_from": "the Materials Project"}, {"formula": "LaPd", "space_group": "Cmcm", "share_of_atoms": 0.208, "formation_energy_eV_per_atom": -0.844, "structure_is_from": "the Materials Project"}, {"formula": "La7Pd3", "space_group": "P6_3mc", "share_of_atoms": 0.208, "formation_energy_eV_per_atom": -0.534, "structure_is_from": "the Materials Project"}], "energy_above_that_mixture_meV_per_atom": 58}, "structure": {"cell": {"a": 8.646, "b": 15.227, "c": 7.249, "beta": 126.28}, "sites": [["La", "8f", 0.2276, 0.2129, 0.2307], ["La", "8f", 0.2425, 0.0391, 0.7455], ["Ir", "4e", 0, 0.0911, 0.25], ["Pd", "4e", 0, 0.5992, 0.25]], "relaxed_in": "r²SCAN", "before_relaxation": {"source": "a calculated one from the Alexandria database", "space_group": "C2/c", "cell": {"a": 8.643, "b": 15.408, "c": 7.234, "beta": 126.38}, "sites": [["La", "8f", 0.2284, 0.2101, 0.2329], ["La", "8f", 0.2429, 0.0433, 0.7441], ["Ir", "4e", 0, 0.087, 0.25], ["Pd", "4e", 0, 0.5955, 0.25]]}}, "notes_on_the_results": {"notes": ["No lower state came from starting with parallel or opposed spins."]}, "run_times": {"relaxation_and_ground_state": ["The learned potential PET-MAD, first guess at the structure, which DFT may not use (12 atoms): 19 s on 4 vCPUs (Intel Xeon).", "Our DFT code, r²SCAN single point, 4 runs (12 atoms): from 35 s (96 k-points, light settings) to 84 s (36 k-points, spin-polarised) on 4 vCPUs (Intel Xeon), summing to 3.2 min.", "Our DFT code, r²SCAN single point, 16 runs: from 20 s (12 atoms, 90 k-points, spin-polarised, light settings) to 80 s (24 atoms, 48 k-points, spin-polarised, light settings) on 16 vCPUs (Intel Xeon), summing to 11 min.", "Our DFT code, r²SCAN relaxation (12 atoms, 5×5×5 k-mesh, 7 steps): 63 s on 16 vCPUs (Intel Xeon).", "Our DFT code, r²SCAN single point with band energies (12 atoms, 128 k-points, bands at 173 k-points): 49 s on 16 vCPUs (Intel Xeon).", "Our DFT code, r²SCAN single point with density of states (12 atoms, 48 k-points, 384-point k-mesh for the density of states): 16 s on 16 vCPUs (Intel Xeon).", "Our DFT code, r²SCAN+SOC single point with density of states (12 atoms, 48 k-points, 384-point k-mesh for the density of states): 1.7 min on 16 vCPUs (Intel Xeon).", "Together these used 4.2 vCPU-hours."]}}